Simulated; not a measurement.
{"formula": "Sr2TbAlSe5", "space_group": "Cmc2_1", "property": "point defect", "of": {"defect": "Zr on Tb's site"}, "method": {"name": "HSE06 supercell at one k-point, with the atoms held where r²SCAN+rVV10 left them after a search in PBEsol, and corrected for its size", "program": "VASP 6.6.1, with our DFT code for the band gap and the permittivities, and pydefect 0.10.1 for the correction"}, "notes": ["Charges from +1 to −1 were calculated, in a supercell of 54 atoms whose images lie 11.0 Å apart. There, at one mean-value k-point, away from Γ, VASP relaxed ten defect structures with PBEsol, and then, with r²SCAN+rVV10, the best at each charge that the defect held. A relaxation stops, often at its first step in the second functional, once it is predicted to gain under 4 meV more in the first or 8 meV in the second, and that gain is counted. One that runs out of steps may have up to 50 meV left. The size correction (after Kumagai and Oba) uses a static permittivity of 12.5 to 13.1 by axis.", "VASP then ran HSE06 on four of the defect's structures and on the perfect cell, with the atoms held. Those are the states that were stable in r²SCAN or might become so, with any other spin that lay lowest in PBEsol but that neither of the two could hold, and the hybrid hasn't tested any other charge. The valence-band top is the perfect cell's highest level, moved by r²SCAN's step from its k-point to the true top, and the gap of 2.5 eV is HSE06's by our DFT code. The 4f electrons of Tb are held in the core, so any band edge, level or trapping that they would bring is left out.", "Where Zr has a partly filled d or f shell, its levels are less sure, since its structures and spins come from semilocal functionals, and a hybrid too can misplace such a shell.", "Only the nearest neighbours are listed, so longer bonds may be left out.", "The remaining notes are on the crystal's structure and ground state.", "Tb is calculated as trivalent, with its 4f electrons held in the core, so their moment and levels are left out. Its PAW file is pslibrary's, regenerated with an added f projector that was set by agreement with VASP.", "The gap in r²SCAN+rVV10 is usually too narrow, but the 4f levels that are left out, above all Pr's and Tb's, can really lie inside a wide gap, and make the real one narrower still."], "caution": "Some of these results are doubtful; see the notes after them.", "values": {"host_band_gap_eV": 2.46, "stable_charges": [1, 0], "further_charges_may_be_stable": true, "transition_levels": [{"charges": "+1/0", "above_valence_band_eV": 1.95, "below_conduction_band_eV": 0.51}]}, "structure": {"cell": {"a": 4.088, "b": 18.367, "c": 12.823}, "sites": [["Sr", "4a", 0, 0.1168, 0], ["Sr", "4a", 0, 0.1248, 0.3561], ["Tb", "4a", 0, 0.2064, 0.655], ["Al", "4a", 0, 0.4425, 0.2549], ["Se", "4a", 0, 0.0423, 0.6505], ["Se", "4a", 0, 0.2941, 0.0053], ["Se", "4a", 0, 0.3166, 0.3137], ["Se", "4a", 0, 0.356, 0.6761], ["Se", "4a", 0, 0.4975, 0.9148]], "relaxed_in": "r²SCAN+rVV10", "starting_structure": "a calculated one from the Alexandria database"}, "ground_state": {"method": "r²SCAN+rVV10", "program": "our DFT code", "energy_above_hull_meV_per_atom": 8, "magnetic_order_without_4f_moments": "none"}, "notes_on_the_results": {"notes": ["As the Fermi level rises through the gap, the defect's charge goes from +1 to 0. (+1/0) lies 1.95 eV above the valence-band top and 0.51 eV below the conduction-band bottom. No negative state was found to be stable in the gap (but no starting structure put a second electron into the first one's distortion).", "Counting from the valence-band top, the study from r²SCAN+rVV10's energies, in the same gap, has (+1/0) at 1.77 eV. That study's energy at a charge of 0 isn't plain r²SCAN's, whose self-interaction tends to spread a carrier. The trapped electron's energy is taken from its orbital, as calculated in the same structure without that carrier.", "At a charge of +1, it has 6 Se at 2.60 to 2.94 Å, where Tb had 6 Se at 2.76 to 3.01 Å. At a charge of 0, with one unpaired electron and 78% of the atoms' spin on one Zr, it has 6 Se at 2.62 to 2.91 Å, where Tb had 6 Se at 2.76 to 3.01 Å.", "With self-interaction taken out, the study in r²SCAN traps an electron 0.70 eV from the conduction-band bottom, at a charge of 0. Methods can differ by half an eV or more on such a carrier, even on one structure.", "HSE06 often makes so wide a gap too narrow, by a few tenths of an eV or, in the widest, by over 2 eV, so levels may lie further from one edge or both than is given, and one just inside the true gap may be missed."], "on_the_method": {"known_error": "Twenty donors' levels were 0.13 eV from measured ones on average, but the eight deeper than 0.1 eV were 0.3 off and the worst 1.2."}}, "run_times": {"this_property": ["Our DFT code, r²SCAN single point, 2 runs (18 atoms): 32 s (20 k-points) and 84 s (80 k-points) on 4 vCPUs (Intel Xeon).", "Our DFT code, r²SCAN single point with band energies (18 atoms, 20 k-points, bands at 48 k-points): 29 s on 16 vCPUs (Intel Xeon).", "Our DFT code, r²SCAN single point with band energies, 2 runs (18 atoms): 26 s (20 k-points, bands at 9 k-points) and 61 s (81 k-points, bands at 4 k-points) on 4 vCPUs (Intel Xeon).", "Our DFT code, HSE06 single point (18 atoms, 20 k-points): 3.3 min on 16 vCPUs (Intel Xeon).", "Our DFT code, r²SCAN DFPT Γ-point phonons, permittivity and Born charges with their ground state (18 atoms, 40 k-points, 384-point k-mesh for the field's response in a reduced basis): 40 min on 16 vCPUs (Intel Xeon).", "pydefect, finite-size charge corrections, 19 runs: 2 to 5 s each on 4 vCPUs (AMD EPYC), summing to 60 s.", "Its runs, timed or not, include those on the perfect crystal, and the semilocal search for the defect's structures."]}}